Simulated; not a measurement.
{"fragment": "C2H2", "formula": "C2H2", "face": "CoSi(100)", "about": "Part of a network of reactions for the thermal atomic layer deposition of CoSi on itself. The slab was cut from the crystal at rev-vdW-DF2's lattice (a = 4.419 Å), and is 7.5 Å thick, with its lowest 50% of atoms held and Co and Si outermost. In rev-vdW-DF2 it had the lowest surface energy, by only 1 to 3%, of 29 endings of 6 low-index faces that aren't polar, each in its smallest cell, at chemical potentials midway between those of the film's equilibria with its two neighbouring solids. In rev-vdW-DF2's tests of this slab with Cl, CO and an adatom, a finer k-mesh than the energies' moved an energy of adsorption by up to 0.008 eV (0.5%), a wider cell (where the site was the same) by 0.005 eV (0.3%), and more held layers by 0.01 eV (0.7%), where the percentages are of those energies' mean size. The clean slab has no moment in rev-vdW-DF2, but r²SCAN+rVV10 has a magnetic state that is 20 meV an atom lower, which isn't used.", "method": "Plane-wave PAW DFT. rev-vdW-DF2 made the structures and vibrations, from starts that learned potentials proposed, and r²SCAN+rVV10, optB88-vdW and RPBE are single points on those structures. optB88-vdW is close kin to rev-vdW-DF2, so their agreement shows little, and RPBE has no dispersion, so it binds large fragments too weakly. A star marks what is adsorbed. Each fragment is alone in its cell on a clean face, where a film that grows is crowded and rough. Energies are electronic, with no zero-point energy unless they say so. The slab is Co48Si48, with its lowest 48 atoms held, in a cell of 1.17 nm² by 22.5 Å, with a dipole correction. Its k-mesh is 2×2 shifted for structures and 3×3 for energies, which are extrapolated from a Gaussian smearing of 0.2 eV. Each energy had a search for lower electronic states. rev-vdW-DF2's also tested for a magnet, and the other methods have spin only where it found one. Free molecules and solids were relaxed in rev-vdW-DF2 too, in cells and meshes of their own, and each method has one cutoff for them and the slab. Atoms count as bonded within 1.22 times the sum of their covalent radii plus 0.1 Å, and hollows of different stacking aren't told apart. Wavenumbers are with the slab held still, so by the reduced mass the stretch of a bond to one of its atoms is too low, by up to about half where that atom is much the lighter.", "search": "The learned potential PET-MAD relaxed 40 starts, which were made by docking it at random sites. It then tried 16 changes to the lowest. Another learned potential relaxed 96 more starts. DFT relaxed 5 of the proposed structures.", "known_errors": ["Against 9 binding energies of H, O and small molecules on Ru, Rh and Ir, derived from measurements, the mean absolute error was 0.33 eV (29% of the mean size) in rev-vdW-DF2, 0.49 (43%) in r²SCAN+rVV10, 0.33 (29%) in optB88-vdW and 0.29 (25%) in RPBE. In rev-vdW-DF2, all of them were too strong. RPBE's error is mostly that of NH₃ and two alkanes, which it binds too weakly or not at all. In rev-vdW-DF2, 7 differences between them of over 0.2 eV (0.61 on average) were 25% off, and 100% had the right sign. So rev-vdW-DF2 missed our pass mark (0.2 eV and 25%, with differences under 50% off and 85% right in sign). Trends between faces are barely tested. No measured case had a halogen, a precursor or a large ligand, or was on Mo or a compound.", "A random 75 early fragments were searched again, about three times as hard and from another seed. In rev-vdW-DF2 that found a state over 0.1 eV lower (3% of a mean formation energy) in 6 of them, by at most 0.8 eV. The larger ones among them had had about 50 to 65 starts on PET-MAD, where later ones have 112."], "adsorption_energy_eV": {"reaction": "C2H2(g) → C2H2*", "rev-vdW-DF2": -2.07, "r²SCAN+rVV10": -2.26, "optB88-vdW": -1.93, "RPBE": -1.34, "range": "0.92 eV, 48% of their mean size (0.33 eV without RPBE)", "signs": "agree"}, "formation_energy_eV": {"reaction": "2 CH4(g) → C2H2* + 3 H2(g)", "rev-vdW-DF2": 2.44, "r²SCAN+rVV10": 2.65, "optB88-vdW": 2.5, "RPBE": 3.2, "range": "0.76 eV, 28% of their mean size (0.21 eV without RPBE)", "signs": "agree"}, "desorption": {"about": "Whole, by detailed balance with an ideal gas, assuming that every collision sticks with no barrier, on 15 sites a nm². It may react sooner. The adsorbate's atoms vibrate harmonically on a rigid slab, with imaginary modes and those under 50 cm⁻¹ raised to that, which understates the entropy of what is loosely bound.", "°C": [200, 300, 400], "rev-vdW-DF2_zero_point_change_on_adsorbing_eV": 0.1, "free_energy_of_adsorption_at_10_Pa_eV": {"rev-vdW-DF2": [-0.78, -0.51, -0.25], "r²SCAN+rVV10": [-0.97, -0.71, -0.45], "optB88-vdW": [-0.64, -0.38, -0.12], "RPBE": [-0.05, 0.21, 0.48]}, "log10_rate_constant_per_s": {"rev-vdW-DF2": [-4.1, -0.4, 2.2], "r²SCAN+rVV10": [-6.2, -2.1, 0.8], "optB88-vdW": [-2.7, 0.8, 3.2], "RPBE": [3.7, 6.0, 7.7], "range": [9.9, 8.1, 6.9], "range_without_RPBE": [3.5, 2.9, 2.4]}}, "in_rev-vdW-DF2": {"bonded": "C to 1 Co and 1 Si; C to 2 Co", "bonds_to_the_slab_Å": {"C1–Si(s)": [1.85], "C1–Co(s)": [2.06], "C3–Co(s)": [1.99, 2.04]}, "own_bonds_Å": {"C1–H2": 1.09, "C1–C3": 1.41, "C3–H4": 1.1}, "bader_charge_e": -1.1, "bader_charges_e": {"C1": -0.82, "H2": 0.05, "C3": -0.37, "H4": 0.04}, "work_function_eV": {"clean": 4.79, "with_it": 4.64}, "d_band_centre_of_the_bonded_atoms_when_clean_eV": -1.2, "largest_move_of_a_slab_atom_Å": 0.33, "wavenumbers_cm-1": "245 311 369 519 631 732 848 991 1155 1220 2979 3033", "poses_and_their_eV_above_it_on_the_structures_mesh": [["C to 1 Co and 1 Si (×2)", 0.0], ["C to 1 Co and 1 Si; C to 2 Co", 0.0], ["C to 1 Co and 1 Si (×2)", 0.04], ["C to 2 Co; C to 1 Co and 1 Si", 0.08], ["C to 1 Co and 2 Si; C to 2 Co and 1 Si", 0.42]], "structure_Å": "C1 0.00 0.00 1.44; H2 -0.08 -0.53 2.40; C3 1.01 0.93 1.09; H4 1.76 1.28 1.81; Si(s) -1.23 0.33 0.11; Co(s) 1.27 -0.69 -0.03; Co(s) 0.61 1.79 -0.72"}, "run_times": ["a search for a fragment's poses with the learned potential PET-MAD (100 atoms): 299 s on 16 vCPUs (AMD EPYC).", "relaxations with a learned potential, and not DFT (100 atoms): 14 s on one shared H100.", "rev-vdW-DF2 relaxation of a slab, 6 runs (96 to 100 atoms): 26 to 106 s each on 16 vCPUs (AMD EPYC).", "rev-vdW-DF2 single point on a slab, with a search for lower electronic states, 4 runs (96 to 100 atoms): 20 to 1,054 s each on 16 vCPUs (AMD EPYC).", "r²SCAN+rVV10 single point on a slab, with a search for lower electronic states, 2 runs (96 to 100 atoms): 140 to 259 s each on 16 vCPUs (AMD EPYC).", "optB88-vdW single point on a slab, with a search for lower electronic states, 2 runs (96 to 100 atoms): 38 to 77 s each on 16 vCPUs (AMD EPYC).", "RPBE single point on a slab, with a search for lower electronic states, 2 runs (96 to 100 atoms): 33 to 59 s each on 16 vCPUs (AMD EPYC).", "rev-vdW-DF2 force constants of an adsorbate by finite differences in the DFT code (100 atoms): 531 s on 16 vCPUs (AMD EPYC)."]}